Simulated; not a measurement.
{"formula": "Mg2TiO4", "space_group": "P4_122", "property": "point defect", "of": {"defect": "Al on Mg's site", "site": ["Mg", "4a", 0, 0.2485, 0]}, "method": {"name": "HSE06 supercell at one k-point, with the atoms held where r²SCAN left them after a search in PBEsol, and corrected for its size", "program": "VASP 6.6.1, with our DFT code for the band gap and the permittivities, and pydefect 0.10.1 for the correction", "known_error": "Twenty donors' levels were 0.13 eV from measured ones on average, but the eight deeper than 0.1 eV were 0.3 off and the worst 1.2."}, "notes": ["Charges from +1 to −1 were calculated, in a supercell of 112 atoms whose images lie 11.9 Å apart. There, at one mean-value k-point, away from Γ, VASP relaxed nine defect structures with PBEsol, and then, with r²SCAN, the best at each charge that the defect held. A relaxation stops, often at its first step in the second functional, once it is predicted to gain under 4 meV more in the first or 8 meV in the second, and that gain is counted. One that runs out of steps may have up to 50 meV left. The size correction (after Kumagai and Oba) uses a static permittivity of 13.0 to 18.7 by axis. Of two sites it is on the one that is lowest at a charge of +1, by 0.12 eV in PBEsol. Its other charges were started only there, and on another site its levels may differ.", "Only the nearest neighbours are listed, so longer bonds may be left out.", "In such a compound of Ti, HSE06's gap may be too wide as well as too narrow, and the levels' depths err with it.", "The remaining notes are on the crystal's structure and ground state.", "In a wide-gap oxide of Ti, V, Nb, Ta, Mo or W, the gap in r²SCAN is typically 0 to 15% below the measured edge of absorption, by our tests."], "caution": "Some of these results are doubtful; see the notes after them.", "values": {"host_band_gap_eV": 5.23, "stable_charges": [1, 0], "further_charges_may_be_stable": true, "transition_levels": [{"charges": "+1/0", "above_valence_band_eV": 4.27, "below_conduction_band_eV": 0.96}]}, "structure": {"cell": {"a": 5.978, "c": 8.396}, "sites": [["Mg", "4a", 0, 0.2485, 0], ["Mg", "4c", 0.2521, 0.2521, 0.375], ["Ti", "4b", 0.5, 0.2365, 0], ["O", "8d", 0.0266, 0.2627, 0.7523], ["O", "8d", 0.2607, 0.4831, 0.9834]], "relaxed_in": "r²SCAN", "starting_structure": "a calculated one from the Materials Cloud three-dimensional crystals database, as copied in the data set Massive Atomic Diversity"}, "ground_state": {"method": "r²SCAN", "program": "our DFT code", "energy_above_hull_meV_per_atom": 5, "magnetic_order": "none"}, "notes_on_the_results": {"notes": ["VASP then ran HSE06 on two of the defect's structures and on the perfect cell, with the atoms held. Those are the states that were stable in r²SCAN or might become so, and the hybrid hasn't tested any other charge. The valence-band top is the perfect cell's highest level, moved by r²SCAN's step from its k-point to the true top, and the gap of 5.2 eV is HSE06's by our DFT code.", "As the Fermi level rises through the gap, the defect's charge goes from +1 to 0. (+1/0) lies 4.27 eV above the valence-band top and 0.96 eV below the conduction-band bottom. No negative state was found to be stable in the gap (but no starting structure put a second electron into the first one's distortion).", "Counting from the valence-band top, the study from r²SCAN's energies, in the same gap, has (+1/0) at 4.01 eV. That study's energy at a charge of 0 isn't plain r²SCAN's, whose self-interaction tends to spread a carrier. The trapped electron's energy is taken from its orbital, as calculated in the same structure without that carrier.", "At a charge of +1, it has 6 O at 1.92 to 1.96 Å, where Mg had 6 O at 2.06 to 2.10 Å. At a charge of 0, with one unpaired electron and 87% of the atoms' spin on one Ti, it has 6 O at 1.89 to 1.97 Å, where Mg had 6 O at 2.06 to 2.10 Å.", "With self-interaction taken out, the study in r²SCAN traps an electron 1.22 eV from the conduction-band bottom, at a charge of 0. Methods can differ by half an eV or more on such a carrier, even on one structure.", "At a charge of −1 the extra electrons spread widely from each of the search's usual starting structures that settled in PBEsol, whose conduction band lies too low. So four distorted starting structures were relaxed again at a k-point where that band lies 0.07 eV higher. None gave a settled structure with those electrons localised in the gap. A DX centre isn't ruled out."]}, "run_times": {"this_property": ["Our DFT code, r²SCAN single point (28 atoms, 36 k-points): 13 s on 4 vCPUs (AMD EPYC).", "Our DFT code, HSE06 single point (28 atoms, 32 k-points): 52 s on 16 vCPUs (AMD EPYC).", "Our DFT code, r²SCAN single point with band energies (28 atoms, 64 k-points, bands at 4 k-points): 22 s on 4 vCPUs (AMD EPYC).", "Our DFT code, r²SCAN DFPT Γ-point phonons, permittivity and Born charges with their ground state (28 atoms, 36 k-points, further k-points of its own for the field's response): 76 s on 16 vCPUs (AMD EPYC).", "pydefect, finite-size charge corrections, 16 runs: 2 to 4 s each on 4 vCPUs, summing to 46 s.", "Its runs, timed or not, include those on the perfect crystal, and the semilocal search for the defect's structures."]}}